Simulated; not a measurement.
{"material": "amorphous Y₀.₇Si₀.₃O₁.₄₁N₀.₁₆ on GaN", "family": "amorphous insulators on GaN and silicon carbide", "design": {"channel": "GaN", "host": "Y", "guest": "Si", "share": 0.3, "nitrogen": 0.1}, "what": "one periodic stack of amorphous Y₀.₇Si₀.₃O₁.₄₁N₀.₁₆ and GaN(0001), with two interfaces", "formula": "Ga120Y30H18N128O68Si13", "method": "Quenched from the melt with the learned potential PET-MAD, and partly relaxed in r²SCAN with the channel's inner planes held. The barriers use this stack's line-up, HSE06 edges for the channel, and dielectric-dependent PBE0 edges for the vibrating glass. The channel is two mirrored halves, whose backs are capped with hydrogen and face each other across a gap.", "check_against_measurements": {"summary": "Barriers for holes were compared with 18 photoemission values from three groups, mostly of simple oxides on GaN. A change of insulator within one group's values was 0.63 eV off, against 1.03 eV for predicting no change, but among the metal oxides alone it was hardly better than predicting no change. Barriers for electrons failed the same check (1.6 eV off, no better than no change), and oxynitrides, the interface's own dipole and the other properties are unchecked.", "properties": {"barrier for holes": {"bar": "missed, with an error in a change of 0.63 eV, where 0.5 was allowed and predicting no change gives 1.03", "least_change_taken_as_resolved": "0.65 eV"}}, "failed": {"barrier for electrons": "an error in a change of 1.63 eV, against a bar of 0.50 and 1.60 for predicting no change"}}, "known_limit": "Against 12 measured cases on GaN and SiC, ten of this method's conduction edges were within about 0.8 eV, as often high as low. MgO's was about 3 eV too low, and that of an oxide of Al and Ti 1.5 eV too high. So a change in the barrier for electrons between insulators was no better than predicting none.", "caveats": ["By our own rule, a cell is partly crystallised if its cations' strongest Bragg peak is over half a perfect crystal's. Glassy ones have 0.15 to 0.4 of it, and some lie between.", "The hybrid's gaps of these glasses can miss those of real films by about 2 eV either way. Silica's is 9.9 eV against a measured 8.9 (Afanas'ev and Stesmans, 2000), and MgO's barriers on GaN are 2.3 eV for holes and 0.1 for electrons, against a measured 1.2 and 2.8 (Supardan and colleagues, 2019)."], "quench_ps": 13.8, "partly_crystallised": false, "strongest_bragg_peak_of_the_cations": 0.179, "barriers_ev": {"electrons": 2.465, "holes": 0.089}, "r2scan_gap_at_one_k_point_ev": 1.495, "largest_force_left_ev_angstrom": 0.054, "structure_from_learned_potential": {"lattice_angstrom": [[9.567, 5.524, 0.0], [-9.567, 5.524, 0.0], [0.0, 0.0, 46.656]], "sites_fractional": [["Ga", 0.0004, 0.5008, 0.5985], ["Ga", 0.1677, 0.8349, 0.6037], ["Ga", 0.0024, 0.0064, 0.6032], ["Ga", 0.1734, 0.3359, 0.6029], ["Ga", 0.3311, 0.6664, 0.6029], ["Ga", 0.3412, 0.171, 0.6011], ["Ga", 0.5036, 0.5048, 0.6022], ["Ga", 0.6719, 0.8345, 0.5993], ["Ga", 0.5026, 0.0008, 0.5937], ["Ga", 0.669, 0.3379, 0.6015], ["Ga", 0.837, 0.6701, 0.6017], ["Ga", 0.8369, 0.1687, 0.5979], ["N", 0.168, 0.6701, 0.5882], ["N", 0.3344, 0.0003, 0.5879], ["N", 0.1725, 0.1688, 0.5887], ["N", 0.3365, 0.5042, 0.5881], ["N", 0.4992, 0.8318, 0.5875], ["N", 0.5044, 0.3383, 0.5875], ["N", 0.6702, 0.6673, 0.5869], ["N", 0.8373, 0.003, 0.5866], ["N", 0.6677, 0.1698, 0.5864], ["N", 0.8337, 0.5017, 0.5868], ["N", 0.0046, 0.8394, 0.5887], ["N", 0.0066, 0.3348, 0.5868], ["Ga", 0.1675, 0.6679, 0.546], ["Ga", 0.331, 0.9997, 0.5451], ["Ga", 0.1668, 0.1669, 0.5464], ["Ga", 0.3337, 0.5002, 0.5463], ["Ga", 0.4995, 0.8308, 0.5449], ["Ga", 0.5007, 0.3346, 0.5458], ["Ga", 0.6671, 0.6657, 0.5456], ["Ga", 0.8346, 1.0, 0.5451], ["Ga", 0.668, 0.1689, 0.5443], ["Ga", 0.833, 0.5007, 0.5453], ["Ga", 0.0004, 0.8343, 0.5466], ["Ga", 0.0023, 0.334, 0.5452], ["N", 0.0, 0.5, 0.532], ["N", 0.1667, 0.8333, 0.532], ["N", 0.0, 0.0, 0.532], ["N", 0.1667, 0.3333, 0.532], ["N", 0.3333, 0.6667, 0.532], ["N", 0.3333, 0.1667, 0.532], ["N", 0.5, 0.5, 0.532], ["N", 0.6667, 0.8333, 0.532], ["N", 0.5, 0.0, 0.532], ["N", 0.6667, 0.3333, 0.532], ["N", 0.8333, 0.6667, 0.532], ["N", 0.8333, 0.1667, 0.532], ["Ga", 0.0, 0.5, 0.49], ["Ga", 0.1667, 0.8333, 0.49], ["Ga", 0.0, 0.0, 0.49], ["Ga", 0.1667, 0.3333, 0.49], ["Ga", 0.3333, 0.6667, 0.49], ["Ga", 0.3333, 0.1667, 0.49], ["Ga", 0.5, 0.5, 0.49], ["Ga", 0.6667, 0.8333, 0.49], ["Ga", 0.5, 0.0, 0.49], ["Ga", 0.6667, 0.3333, 0.49], ["Ga", 0.8333, 0.6667, 0.49], ["Ga", 0.8333, 0.1667, 0.49], ["N", 0.1667, 0.6667, 0.4763], ["N", 0.3333, 1.0, 0.4763], ["N", 0.1667, 0.1667, 0.4763], ["N", 0.3333, 0.5, 0.4763], ["N", 0.5, 0.8333, 0.4763], ["N", 0.5, 0.3333, 0.4763], ["N", 0.6667, 0.6667, 0.4763], ["N", 0.8333, 1.0, 0.4763], ["N", 0.6667, 0.1667, 0.4763], ["N", 0.8333, 0.5, 0.4763], ["N", 0.0, 0.8333, 0.4763], ["N", 1.0, 0.3333, 0.4763], ["Ga", 0.1667, 0.6667, 0.4344], ["Ga", 0.3333, 1.0, 0.4344], ["Ga", 0.1667, 0.1667, 0.4344], ["Ga", 0.3333, 0.5, 0.4344], ["Ga", 0.5, 0.8333, 0.4344], ["Ga", 0.5, 0.3333, 0.4344], ["Ga", 0.6667, 0.6667, 0.4344], ["Ga", 0.8333, 1.0, 0.4344], ["Ga", 0.6667, 0.1667, 0.4344], ["Ga", 0.8333, 0.5, 0.4344], ["Ga", 0.0, 0.8333, 0.4344], ["Ga", 1.0, 0.3333, 0.4344], ["N", 0.0, 0.5, 0.4207], ["N", 0.1667, 0.8333, 0.4207], ["N", 0.0, 0.0, 0.4207], ["N", 0.1667, 0.3333, 0.4207], ["N", 0.3333, 0.6667, 0.4207], ["N", 0.3333, 0.1667, 0.4207], ["N", 0.5, 0.5, 0.4207], ["N", 0.6667, 0.8333, 0.4207], ["N", 0.5, 0.0, 0.4207], ["N", 0.6667, 0.3333, 0.4207], ["N", 0.8333, 0.6667, 0.4207], ["N", 0.8333, 0.1667, 0.4207], ["Ga", 0.0, 0.5, 0.3787], ["Ga", 0.1667, 0.8333, 0.3787], ["Ga", 0.0, 0.0, 0.3787], ["Ga", 0.1667, 0.3333, 0.3787], ["Ga", 0.3333, 0.6667, 0.3787], ["Ga", 0.3333, 0.1667, 0.3787], ["Ga", 0.5, 0.5, 0.3787], ["Ga", 0.6667, 0.8333, 0.3787], ["Ga", 0.5, 0.0, 0.3787], ["Ga", 0.6667, 0.3333, 0.3787], ["Ga", 0.8333, 0.6667, 0.3787], ["Ga", 0.8333, 0.1667, 0.3787], ["N", 0.1667, 0.6667, 0.365], ["N", 0.3333, 1.0, 0.365], ["N", 0.1667, 0.1667, 0.365], ["N", 0.3333, 0.5, 0.365], ["N", 0.5, 0.8333, 0.365], ["N", 0.5, 0.3333, 0.365], ["N", 0.6667, 0.6667, 0.365], ["N", 0.8333, 1.0, 0.365], ["N", 0.6667, 0.1667, 0.365], ["N", 0.8333, 0.5, 0.365], ["N", 0.0, 0.8333, 0.365], ["N", 1.0, 0.3333, 0.365], ["H", 0.3333, 1.0, 0.3431], ["H", 0.1667, 0.1667, 0.3431], ["H", 0.3333, 0.5, 0.3431], ["H", 0.5, 0.8333, 0.3431], ["H", 0.6667, 0.6667, 0.3431], ["H", 0.6667, 0.1667, 0.3431], ["H", 0.8333, 0.5, 0.3431], ["H", 0.0, 0.8333, 0.3431], ["H", 1.0, 0.3333, 0.3431], ["Ga", 0.9976, 0.4991, 0.9996], ["Ga", 0.1677, 0.8328, 0.0004], ["Ga", 0.9936, 0.9917, 0.9982], ["Ga", 0.1638, 0.3281, 0.9966], ["Ga", 0.3368, 0.6666, 0.9998], ["Ga", 0.3309, 0.1627, 0.0003], ["Ga", 0.4963, 0.4942, 0.9999], ["Ga", 0.6657, 0.8278, 0.0047], ["Ga", 0.5015, 0.9953, 0.9978], ["Ga", 0.6655, 0.3343, 0.9993], ["Ga", 0.8333, 0.6626, 0.0013], ["Ga", 0.8288, 0.1631, 0.0068], ["N", 0.1683, 0.6637, 0.0131], ["N", 0.3353, 0.9981, 0.0129], ["N", 0.1612, 0.1615, 0.0122], ["N", 0.3288, 0.4949, 0.0124], ["N", 0.4986, 0.83, 0.0155], ["N", 0.4953, 0.3296, 0.0147], ["N", 0.6645, 0.6575, 0.0143], ["N", 0.833, 0.9984, 0.0149], ["N", 0.6636, 0.1657, 0.0138], ["N", 0.833, 0.4969, 0.0146], ["N", 0.9993, 0.8317, 0.0143], ["N", 0.9991, 0.3316, 0.0122], ["Ga", 0.1674, 0.6666, 0.0553], ["Ga", 0.3339, 0.9999, 0.0551], ["Ga", 0.1661, 0.1662, 0.0547], ["Ga", 0.3329, 0.4994, 0.0549], ["Ga", 0.4987, 0.8331, 0.0563], ["Ga", 0.4994, 0.333, 0.0558], ["Ga", 0.6662, 0.6639, 0.0562], ["Ga", 0.8343, 0.9991, 0.0569], ["Ga", 0.6641, 0.1665, 0.0561], ["Ga", 0.8331, 0.4993, 0.0559], ["Ga", 0.0003, 0.8335, 0.0557], ["Ga", 0.0021, 0.3352, 0.0557], ["N", 0.0, 0.5, 0.0694], ["N", 0.1667, 0.8333, 0.0694], ["N", 0.0, 0.0, 0.0694], ["N", 0.1667, 0.3333, 0.0694], ["N", 0.3333, 0.6667, 0.0694], ["N", 0.3333, 0.1667, 0.0694], ["N", 0.5, 0.5, 0.0694], ["N", 0.6667, 0.8333, 0.0694], ["N", 0.5, 0.0, 0.0694], ["N", 0.6667, 0.3333, 0.0694], ["N", 0.8333, 0.6667, 0.0694], ["N", 0.8333, 0.1667, 0.0694], ["Ga", 0.0, 0.5, 0.1113], ["Ga", 0.1667, 0.8333, 0.1113], ["Ga", 0.0, 0.0, 0.1113], ["Ga", 0.1667, 0.3333, 0.1113], ["Ga", 0.3333, 0.6667, 0.1113], ["Ga", 0.3333, 0.1667, 0.1113], ["Ga", 0.5, 0.5, 0.1113], ["Ga", 0.6667, 0.8333, 0.1113], ["Ga", 0.5, 0.0, 0.1113], ["Ga", 0.6667, 0.3333, 0.1113], ["Ga", 0.8333, 0.6667, 0.1113], ["Ga", 0.8333, 0.1667, 0.1113], ["N", 0.1667, 0.6667, 0.1251], ["N", 0.3333, 1.0, 0.1251], ["N", 0.1667, 0.1667, 0.1251], ["N", 0.3333, 0.5, 0.1251], ["N", 0.5, 0.8333, 0.1251], ["N", 0.5, 0.3333, 0.1251], ["N", 0.6667, 0.6667, 0.1251], ["N", 0.8333, 1.0, 0.1251], ["N", 0.6667, 0.1667, 0.1251], ["N", 0.8333, 0.5, 0.1251], ["N", 0.0, 0.8333, 0.1251], ["N", 1.0, 0.3333, 0.1251], ["Ga", 0.1667, 0.6667, 0.167], ["Ga", 0.3333, 1.0, 0.167], ["Ga", 0.1667, 0.1667, 0.167], ["Ga", 0.3333, 0.5, 0.167], ["Ga", 0.5, 0.8333, 0.167], ["Ga", 0.5, 0.3333, 0.167], ["Ga", 0.6667, 0.6667, 0.167], ["Ga", 0.8333, 1.0, 0.167], ["Ga", 0.6667, 0.1667, 0.167], ["Ga", 0.8333, 0.5, 0.167], ["Ga", 0.0, 0.8333, 0.167], ["Ga", 1.0, 0.3333, 0.167], ["N", 0.0, 0.5, 0.1807], ["N", 0.1667, 0.8333, 0.1807], ["N", 0.0, 0.0, 0.1807], ["N", 0.1667, 0.3333, 0.1807], ["N", 0.3333, 0.6667, 0.1807], ["N", 0.3333, 0.1667, 0.1807], ["N", 0.5, 0.5, 0.1807], ["N", 0.6667, 0.8333, 0.1807], ["N", 0.5, 0.0, 0.1807], ["N", 0.6667, 0.3333, 0.1807], ["N", 0.8333, 0.6667, 0.1807], ["N", 0.8333, 0.1667, 0.1807], ["Ga", 0.0, 0.5, 0.2227], ["Ga", 0.1667, 0.8333, 0.2227], ["Ga", 0.0, 0.0, 0.2227], ["Ga", 0.1667, 0.3333, 0.2227], ["Ga", 0.3333, 0.6667, 0.2227], ["Ga", 0.3333, 0.1667, 0.2227], ["Ga", 0.5, 0.5, 0.2227], ["Ga", 0.6667, 0.8333, 0.2227], ["Ga", 0.5, 0.0, 0.2227], ["Ga", 0.6667, 0.3333, 0.2227], ["Ga", 0.8333, 0.6667, 0.2227], ["Ga", 0.8333, 0.1667, 0.2227], ["N", 0.1667, 0.6667, 0.2364], ["N", 0.3333, 1.0, 0.2364], ["N", 0.1667, 0.1667, 0.2364], ["N", 0.3333, 0.5, 0.2364], ["N", 0.5, 0.8333, 0.2364], ["N", 0.5, 0.3333, 0.2364], ["N", 0.6667, 0.6667, 0.2364], ["N", 0.8333, 1.0, 0.2364], ["N", 0.6667, 0.1667, 0.2364], ["N", 0.8333, 0.5, 0.2364], ["N", 0.0, 0.8333, 0.2364], ["N", 1.0, 0.3333, 0.2364], ["H", 0.3333, 1.0, 0.2582], ["H", 0.1667, 0.1667, 0.2582], ["H", 0.3333, 0.5, 0.2582], ["H", 0.5, 0.8333, 0.2582], ["H", 0.6667, 0.6667, 0.2582], ["H", 0.6667, 0.1667, 0.2582], ["H", 0.8333, 0.5, 0.2582], ["H", 0.0, 0.8333, 0.2582], ["H", 1.0, 0.3333, 0.2582], ["N", 0.5116, 0.3087, 0.6889], ["O", 0.8364, 0.4023, 0.8726], ["O", 0.9618, 0.9764, 0.9596], ["O", 0.6988, 0.5872, 0.9056], ["O", 0.6912, 0.2704, 0.7388], ["O", 0.3341, 0.9507, 0.7205], ["O", 0.5463, 0.8267, 0.8343], ["O", 0.7672, 0.9297, 0.8688], ["O", 0.8802, 0.4534, 0.8148], ["Y", 0.1018, 0.9725, 0.8077], ["Si", 0.9341, 0.0068, 0.8756], ["O", 0.8229, 0.1827, 0.6374], ["Y", 0.1414, 0.8421, 0.8894], ["O", 0.5859, 0.8243, 0.9185], ["O", 0.4199, 0.578, 0.8878], ["Si", 0.4915, 0.3231, 0.9504], ["O", 0.9666, 0.2604, 0.7546], ["Y", 0.5118, 0.6927, 0.6663], ["Y", 0.3522, 0.536, 0.7296], ["O", 0.1774, 0.8455, 0.6431], ["N", 0.2461, 0.6389, 0.7034], ["O", 0.8293, 0.5362, 0.7047], ["Si", 0.8439, 0.0988, 0.7489], ["Y", 0.7132, 0.2586, 0.7917], ["Si", 0.9296, 0.6638, 0.7266], ["O", 0.9735, 0.9194, 0.8992], ["N", 0.0663, 0.7994, 0.7105], ["O", 0.4205, 0.8693, 0.7861], ["O", 0.2792, 0.0715, 0.899], ["Y", 0.4845, 0.0603, 0.9192], ["O", 0.7074, 0.2154, 0.9143], ["Si", 0.1882, 0.959, 0.7234], ["O", 0.6049, 0.7747, 0.7806], ["Y", 0.7147, 0.797, 0.7294], ["Y", 0.5903, 0.4166, 0.734], ["O", 0.5021, 0.0674, 0.6695], ["O", 0.3834, 0.3601, 0.7523], ["O", 0.2233, 0.9054, 0.8409], ["Y", 0.153, 0.1897, 0.75], ["N", 0.6436, 0.3449, 0.9607], ["O", 0.6494, 0.4295, 0.78], ["O", 0.5093, 0.8374, 0.7368], ["Y", 0.9063, 0.3835, 0.7267], ["O", 0.1976, 0.3529, 0.7041], ["O", 0.3846, 0.6794, 0.9598], ["Y", 0.3174, 0.8331, 0.6758], ["O", 0.4989, 0.2994, 0.9147], ["O", 0.9653, 0.1467, 0.894], ["O", 0.9171, 0.0046, 0.7509], ["Y", 0.566, 0.5253, 0.8656], ["O", 0.515, 0.5169, 0.6415], ["Si", 0.1562, 0.7412, 0.8296], ["O", 0.9875, 0.664, 0.9161], ["O", 0.5658, 0.8928, 0.6838], ["Y", 0.4004, 0.6461, 0.8079], ["O", 0.1449, 0.8135, 0.9612], ["Y", 0.0981, 0.1341, 0.9302], ["Y", 0.5731, 0.0534, 0.7159], ["Si", 0.5588, 0.887, 0.7695], ["O", 0.1943, 0.3446, 0.6421], ["O", 0.7603, 0.5643, 0.8414], ["O", 0.1714, 0.991, 0.7564], ["O", 0.543, 0.0255, 0.8752], ["Y", 0.2313, 0.7378, 0.7519], ["O", 0.1551, 0.3249, 0.957], ["Y", 0.8399, 0.6251, 0.793], ["O", 0.4299, 0.2937, 0.8609], ["O", 0.2, 0.188, 0.7946], ["O", 0.2715, 0.3013, 0.9051], ["N", 0.7008, 0.0495, 0.7701], ["Y", 0.4613, 0.7881, 0.8793], ["O", 0.345, 0.1806, 0.9599], ["Y", 0.9987, 0.8517, 0.6661], ["O", 0.9877, 0.5882, 0.7492], ["Y", 0.7974, 0.0068, 0.668], ["O", 0.974, 0.4657, 0.6375], ["O", 0.1008, 0.7457, 0.7977], ["O", 0.0086, 0.0314, 0.8448], ["Y", 0.7746, 0.1673, 0.876], ["O", 0.8162, 0.6819, 0.7461], ["Si", 0.8358, 0.3271, 0.6506], ["O", 0.3203, 0.6677, 0.6429], ["Si", 0.5335, 0.8289, 0.9509], ["O", 0.988, 0.5252, 0.9604], ["Si", 0.87, 0.5089, 0.8466], ["N", 0.5223, 0.9691, 0.9594], ["O", 0.849, 0.6706, 0.6408], ["Y", 0.4285, 0.3223, 0.801], ["N", 0.682, 0.3272, 0.6433], ["Y", 0.4785, 0.9961, 0.8303], ["O", 0.6727, 0.8408, 0.6377], ["O", 0.471, 0.4591, 0.9585], ["Si", 0.3616, 0.237, 0.8916], ["Si", 0.0073, 0.6756, 0.9502], ["O", 0.3839, 0.1849, 0.64], ["O", 0.4742, 0.5134, 0.8223], ["Y", 0.7627, 0.9343, 0.8196], ["Y", 0.142, 0.4722, 0.6701], ["O", 0.7916, 0.0846, 0.715], ["O", 0.2748, 0.5842, 0.7682], ["N", 0.5588, 0.5929, 0.7067], ["O", 0.1837, 0.0777, 0.7031], ["Y", 0.3286, 0.4956, 0.9296], ["O", 0.3169, 0.832, 0.9028], ["O", 0.8811, 0.8316, 0.8039], ["O", 0.658, 0.8073, 0.9659], ["O", 0.9934, 0.0199, 0.6426], ["O", 0.0247, 0.6573, 0.8525], ["Y", 0.7735, 0.4354, 0.9192], ["Y", 0.7819, 0.7807, 0.9288], ["Y", 0.6801, 0.5284, 0.67], ["O", 0.8988, 0.3323, 0.6821], ["O", 0.8186, 0.8409, 0.6886], ["O", 0.501, 0.169, 0.8059], ["Y", 0.2895, 0.2656, 0.6748], ["Si", 0.52, 0.2168, 0.6612], ["O", 0.7242, 0.125, 0.8281], ["O", 0.8615, 0.6744, 0.9613], ["O", 0.2702, 0.6966, 0.8364]]}, "structure_after_r2scan": {"lattice_angstrom": [[9.567, 5.524, 0.0], [-9.567, 5.524, 0.0], [0.0, 0.0, 46.656]], "sites_fractional": [["Ga", 0.9982, 0.4999, 0.5988], ["Ga", 0.1659, 0.8348, 0.6042], ["Ga", 0.0002, 0.006, 0.6034], ["Ga", 0.172, 0.3355, 0.6033], ["Ga", 0.3285, 0.6654, 0.6031], ["Ga", 0.339, 0.1707, 0.6013], ["Ga", 0.5019, 0.5044, 0.6022], ["Ga", 0.6699, 0.8341, 0.5994], ["Ga", 0.5015, 0.0009, 0.5948], ["Ga", 0.6669, 0.3378, 0.6015], ["Ga", 0.8351, 0.6693, 0.6021], ["Ga", 0.8352, 0.1686, 0.5982], ["N", 0.1656, 0.6694, 0.5883], ["N", 0.3331, 0.0001, 0.588], ["N", 0.1707, 0.1685, 0.5887], ["N", 0.3349, 0.5039, 0.5881], ["N", 0.4969, 0.8314, 0.5876], ["N", 0.5026, 0.3378, 0.5874], ["N", 0.6691, 0.6674, 0.5869], ["N", 0.8354, 0.0032, 0.5866], ["N", 0.6664, 0.1697, 0.5865], ["N", 0.8322, 0.5015, 0.5869], ["N", 0.0027, 0.8388, 0.5888], ["N", 0.0051, 0.3345, 0.5869], ["Ga", 0.1671, 0.6678, 0.5463], ["Ga", 0.3311, 0.9997, 0.5455], ["Ga", 0.1666, 0.167, 0.5466], ["Ga", 0.3335, 0.5002, 0.5465], ["Ga", 0.4991, 0.8311, 0.5452], ["Ga", 0.5006, 0.3346, 0.5459], ["Ga", 0.6671, 0.6657, 0.5458], ["Ga", 0.8345, 0.0001, 0.5453], ["Ga", 0.6676, 0.1686, 0.5446], ["Ga", 0.8328, 0.5008, 0.5455], ["Ga", 0.0002, 0.8342, 0.5469], ["Ga", 0.0022, 0.334, 0.5455], ["N", 0.0, 0.5, 0.532], ["N", 0.1667, 0.8333, 0.532], ["N", 0.0, 0.0, 0.532], ["N", 0.1667, 0.3333, 0.532], ["N", 0.3333, 0.6667, 0.532], ["N", 0.3333, 0.1667, 0.532], ["N", 0.5, 0.5, 0.532], ["N", 0.6667, 0.8333, 0.532], ["N", 0.5, 0.0, 0.532], ["N", 0.6667, 0.3333, 0.532], ["N", 0.8333, 0.6667, 0.532], ["N", 0.8333, 0.1667, 0.532], ["Ga", 0.0, 0.5, 0.49], ["Ga", 0.1667, 0.8333, 0.49], ["Ga", 0.0, 0.0, 0.49], ["Ga", 0.1667, 0.3333, 0.49], ["Ga", 0.3333, 0.6667, 0.49], ["Ga", 0.3333, 0.1667, 0.49], ["Ga", 0.5, 0.5, 0.49], ["Ga", 0.6667, 0.8333, 0.49], ["Ga", 0.5, 0.0, 0.49], ["Ga", 0.6667, 0.3333, 0.49], ["Ga", 0.8333, 0.6667, 0.49], ["Ga", 0.8333, 0.1667, 0.49], ["N", 0.1667, 0.6667, 0.4763], ["N", 0.3333, 1.0, 0.4763], ["N", 0.1667, 0.1667, 0.4763], ["N", 0.3333, 0.5, 0.4763], ["N", 0.5, 0.8333, 0.4763], ["N", 0.5, 0.3333, 0.4763], ["N", 0.6667, 0.6667, 0.4763], ["N", 0.8333, 1.0, 0.4763], ["N", 0.6667, 0.1667, 0.4763], ["N", 0.8333, 0.5, 0.4763], ["N", 0.0, 0.8333, 0.4763], ["N", 1.0, 0.3333, 0.4763], ["Ga", 0.1667, 0.6667, 0.4344], ["Ga", 0.3333, 1.0, 0.4344], ["Ga", 0.1667, 0.1667, 0.4344], ["Ga", 0.3333, 0.5, 0.4344], ["Ga", 0.5, 0.8333, 0.4344], ["Ga", 0.5, 0.3333, 0.4344], ["Ga", 0.6667, 0.6667, 0.4344], ["Ga", 0.8333, 1.0, 0.4344], ["Ga", 0.6667, 0.1667, 0.4344], ["Ga", 0.8333, 0.5, 0.4344], ["Ga", 0.0, 0.8333, 0.4344], ["Ga", 1.0, 0.3333, 0.4344], ["N", 0.0, 0.5, 0.4207], ["N", 0.1667, 0.8333, 0.4207], ["N", 0.0, 0.0, 0.4207], ["N", 0.1667, 0.3333, 0.4207], ["N", 0.3333, 0.6667, 0.4207], ["N", 0.3333, 0.1667, 0.4207], ["N", 0.5, 0.5, 0.4207], ["N", 0.6667, 0.8333, 0.4207], ["N", 0.5, 0.0, 0.4207], ["N", 0.6667, 0.3333, 0.4207], ["N", 0.8333, 0.6667, 0.4207], ["N", 0.8333, 0.1667, 0.4207], ["Ga", 0.0, 0.5, 0.3787], ["Ga", 0.1667, 0.8333, 0.3787], ["Ga", 0.0, 0.0, 0.3787], ["Ga", 0.1667, 0.3333, 0.3787], ["Ga", 0.3333, 0.6667, 0.3787], ["Ga", 0.3333, 0.1667, 0.3787], ["Ga", 0.5, 0.5, 0.3787], ["Ga", 0.6667, 0.8333, 0.3787], ["Ga", 0.5, 0.0, 0.3787], ["Ga", 0.6667, 0.3333, 0.3787], ["Ga", 0.8333, 0.6667, 0.3787], ["Ga", 0.8333, 0.1667, 0.3787], ["N", 0.1667, 0.6667, 0.365], ["N", 0.3333, 1.0, 0.365], ["N", 0.1667, 0.1667, 0.365], ["N", 0.3333, 0.5, 0.365], ["N", 0.5, 0.8333, 0.365], ["N", 0.5, 0.3333, 0.365], ["N", 0.6667, 0.6667, 0.365], ["N", 0.8333, 1.0, 0.365], ["N", 0.6667, 0.1667, 0.365], ["N", 0.8333, 0.5, 0.365], ["N", 0.0, 0.8333, 0.365], ["N", 1.0, 0.3333, 0.365], ["H", 0.3333, 1.0, 0.3431], ["H", 0.1667, 0.1667, 0.3431], ["H", 0.3333, 0.5, 0.3431], ["H", 0.5, 0.8333, 0.3431], ["H", 0.6667, 0.6667, 0.3431], ["H", 0.6667, 0.1667, 0.3431], ["H", 0.8333, 0.5, 0.3431], ["H", 0.0, 0.8333, 0.3431], ["H", 1.0, 0.3333, 0.3431], ["Ga", 0.9984, 0.5009, 0.999], ["Ga", 0.1675, 0.8336, 0.0002], ["Ga", 0.995, 0.9938, 0.9988], ["Ga", 0.1646, 0.3296, 0.9968], ["Ga", 0.3373, 0.6681, 0.9998], ["Ga", 0.3317, 0.1646, 0.0006], ["Ga", 0.497, 0.4951, 0.9997], ["Ga", 0.6658, 0.8297, 0.0038], ["Ga", 0.5009, 0.9966, 0.9973], ["Ga", 0.6664, 0.3359, 0.9991], ["Ga", 0.8348, 0.6641, 0.0013], ["Ga", 0.8293, 0.164, 0.0062], ["N", 0.1688, 0.6648, 0.0131], ["N", 0.335, 0.9991, 0.0129], ["N", 0.1626, 0.1636, 0.0127], ["N", 0.3304, 0.4968, 0.0125], ["N", 0.4994, 0.8316, 0.0153], ["N", 0.4965, 0.3315, 0.0148], ["N", 0.6655, 0.6599, 0.0139], ["N", 0.8325, 0.9991, 0.0149], ["N", 0.6639, 0.1664, 0.0136], ["N", 0.8343, 0.4984, 0.0146], ["N", 0.0, 0.8327, 0.0146], ["N", 0.9995, 0.3332, 0.0122], ["Ga", 0.1673, 0.6667, 0.0551], ["Ga", 0.3338, 0.9999, 0.055], ["Ga", 0.1663, 0.1665, 0.0547], ["Ga", 0.333, 0.4996, 0.0548], ["Ga", 0.4989, 0.8334, 0.0561], ["Ga", 0.4995, 0.3333, 0.0557], ["Ga", 0.6663, 0.6643, 0.0558], ["Ga", 0.834, 0.9992, 0.0567], ["Ga", 0.6641, 0.1665, 0.0557], ["Ga", 0.8333, 0.4995, 0.0557], ["Ga", 0.0003, 0.8336, 0.0557], ["Ga", 0.002, 0.3354, 0.0554], ["N", 0.0, 0.5, 0.0694], ["N", 0.1667, 0.8333, 0.0694], ["N", 0.0, 0.0, 0.0694], ["N", 0.1667, 0.3333, 0.0694], ["N", 0.3333, 0.6667, 0.0694], ["N", 0.3333, 0.1667, 0.0694], ["N", 0.5, 0.5, 0.0694], ["N", 0.6667, 0.8333, 0.0694], ["N", 0.5, 0.0, 0.0694], ["N", 0.6667, 0.3333, 0.0694], ["N", 0.8333, 0.6667, 0.0694], ["N", 0.8333, 0.1667, 0.0694], ["Ga", 0.0, 0.5, 0.1113], ["Ga", 0.1667, 0.8333, 0.1113], ["Ga", 0.0, 0.0, 0.1113], ["Ga", 0.1667, 0.3333, 0.1113], ["Ga", 0.3333, 0.6667, 0.1113], ["Ga", 0.3333, 0.1667, 0.1113], ["Ga", 0.5, 0.5, 0.1113], ["Ga", 0.6667, 0.8333, 0.1113], ["Ga", 0.5, 0.0, 0.1113], ["Ga", 0.6667, 0.3333, 0.1113], ["Ga", 0.8333, 0.6667, 0.1113], ["Ga", 0.8333, 0.1667, 0.1113], ["N", 0.1667, 0.6667, 0.1251], ["N", 0.3333, 1.0, 0.1251], ["N", 0.1667, 0.1667, 0.1251], ["N", 0.3333, 0.5, 0.1251], ["N", 0.5, 0.8333, 0.1251], ["N", 0.5, 0.3333, 0.1251], ["N", 0.6667, 0.6667, 0.1251], ["N", 0.8333, 1.0, 0.1251], ["N", 0.6667, 0.1667, 0.1251], ["N", 0.8333, 0.5, 0.1251], ["N", 0.0, 0.8333, 0.1251], ["N", 1.0, 0.3333, 0.1251], ["Ga", 0.1667, 0.6667, 0.167], ["Ga", 0.3333, 1.0, 0.167], ["Ga", 0.1667, 0.1667, 0.167], ["Ga", 0.3333, 0.5, 0.167], ["Ga", 0.5, 0.8333, 0.167], ["Ga", 0.5, 0.3333, 0.167], ["Ga", 0.6667, 0.6667, 0.167], ["Ga", 0.8333, 1.0, 0.167], ["Ga", 0.6667, 0.1667, 0.167], ["Ga", 0.8333, 0.5, 0.167], ["Ga", 0.0, 0.8333, 0.167], ["Ga", 1.0, 0.3333, 0.167], ["N", 0.0, 0.5, 0.1807], ["N", 0.1667, 0.8333, 0.1807], ["N", 0.0, 0.0, 0.1807], ["N", 0.1667, 0.3333, 0.1807], ["N", 0.3333, 0.6667, 0.1807], ["N", 0.3333, 0.1667, 0.1807], ["N", 0.5, 0.5, 0.1807], ["N", 0.6667, 0.8333, 0.1807], ["N", 0.5, 0.0, 0.1807], ["N", 0.6667, 0.3333, 0.1807], ["N", 0.8333, 0.6667, 0.1807], ["N", 0.8333, 0.1667, 0.1807], ["Ga", 0.0, 0.5, 0.2227], ["Ga", 0.1667, 0.8333, 0.2227], ["Ga", 0.0, 0.0, 0.2227], ["Ga", 0.1667, 0.3333, 0.2227], ["Ga", 0.3333, 0.6667, 0.2227], ["Ga", 0.3333, 0.1667, 0.2227], ["Ga", 0.5, 0.5, 0.2227], ["Ga", 0.6667, 0.8333, 0.2227], ["Ga", 0.5, 0.0, 0.2227], ["Ga", 0.6667, 0.3333, 0.2227], ["Ga", 0.8333, 0.6667, 0.2227], ["Ga", 0.8333, 0.1667, 0.2227], ["N", 0.1667, 0.6667, 0.2364], ["N", 0.3333, 1.0, 0.2364], ["N", 0.1667, 0.1667, 0.2364], ["N", 0.3333, 0.5, 0.2364], ["N", 0.5, 0.8333, 0.2364], ["N", 0.5, 0.3333, 0.2364], ["N", 0.6667, 0.6667, 0.2364], ["N", 0.8333, 1.0, 0.2364], ["N", 0.6667, 0.1667, 0.2364], ["N", 0.8333, 0.5, 0.2364], ["N", 0.0, 0.8333, 0.2364], ["N", 1.0, 0.3333, 0.2364], ["H", 0.3333, 1.0, 0.2582], ["H", 0.1667, 0.1667, 0.2582], ["H", 0.3333, 0.5, 0.2582], ["H", 0.5, 0.8333, 0.2582], ["H", 0.6667, 0.6667, 0.2582], ["H", 0.6667, 0.1667, 0.2582], ["H", 0.8333, 0.5, 0.2582], ["H", 0.0, 0.8333, 0.2582], ["H", 1.0, 0.3333, 0.2582], ["N", 0.5064, 0.3054, 0.6892], ["O", 0.8342, 0.4034, 0.8716], ["O", 0.9632, 0.9813, 0.9608], ["O", 0.6905, 0.5838, 0.9058], ["O", 0.6856, 0.2733, 0.7385], ["O", 0.3263, 0.9539, 0.7192], ["O", 0.5399, 0.8257, 0.8344], ["O", 0.8055, 0.9656, 0.8608], ["O", 0.874, 0.4586, 0.814], ["Y", 0.1076, 0.971, 0.8094], ["Si", 0.9558, 0.0156, 0.8754], ["O", 0.8181, 0.182, 0.6376], ["Y", 0.1297, 0.8545, 0.8867], ["O", 0.5709, 0.8229, 0.917], ["O", 0.4118, 0.5779, 0.8876], ["Si", 0.493, 0.3242, 0.9504], ["O", 0.9496, 0.2618, 0.7545], ["Y", 0.5056, 0.6903, 0.666], ["Y", 0.3384, 0.5331, 0.7297], ["O", 0.1732, 0.8459, 0.6435], ["N", 0.2271, 0.6328, 0.7038], ["O", 0.8188, 0.5409, 0.7059], ["Si", 0.8303, 0.099, 0.7491], ["Y", 0.7076, 0.2648, 0.7906], ["Si", 0.9196, 0.6701, 0.7275], ["O", 0.9578, 0.918, 0.9025], ["N", 0.0575, 0.801, 0.711], ["O", 0.4083, 0.8666, 0.7874], ["O", 0.2765, 0.0747, 0.9009], ["Y", 0.4845, 0.0586, 0.9178], ["O", 0.7116, 0.2141, 0.9132], ["Si", 0.1805, 0.9607, 0.723], ["O", 0.5921, 0.7751, 0.7786], ["Y", 0.7016, 0.7997, 0.7286], ["Y", 0.5799, 0.4172, 0.7341], ["O", 0.5005, 0.0668, 0.668], ["O", 0.3719, 0.3586, 0.7527], ["O", 0.237, 0.8984, 0.8402], ["Y", 0.1409, 0.1852, 0.7515], ["N", 0.6459, 0.3476, 0.9606], ["O", 0.6438, 0.436, 0.7797], ["O", 0.4844, 0.8376, 0.7365], ["Y", 0.9012, 0.3936, 0.7269], ["O", 0.188, 0.3507, 0.704], ["O", 0.3821, 0.6805, 0.96], ["Y", 0.3098, 0.8282, 0.6765], ["O", 0.5006, 0.2966, 0.9151], ["O", 0.9837, 0.1572, 0.8926], ["O", 0.904, 0.0066, 0.754], ["Y", 0.5586, 0.5267, 0.8656], ["O", 0.5114, 0.5163, 0.6413], ["Si", 0.153, 0.7337, 0.8293], ["O", 0.9848, 0.6692, 0.9153], ["O", 0.5574, 0.8872, 0.6843], ["Y", 0.3916, 0.6431, 0.8075], ["O", 0.1441, 0.8145, 0.9613], ["Y", 0.1004, 0.1355, 0.931], ["Y", 0.5651, 0.0576, 0.7152], ["Si", 0.5412, 0.8861, 0.7686], ["O", 0.1903, 0.3429, 0.6422], ["O", 0.7518, 0.5644, 0.8415], ["O", 0.1672, 0.9931, 0.7563], ["O", 0.5453, 0.0223, 0.8747], ["Y", 0.2219, 0.7393, 0.7523], ["O", 0.1566, 0.3274, 0.9575], ["Y", 0.8346, 0.6321, 0.7933], ["O", 0.4286, 0.2942, 0.8617], ["O", 0.1904, 0.1853, 0.7957], ["O", 0.2778, 0.3072, 0.9067], ["N", 0.6834, 0.0478, 0.7692], ["Y", 0.4345, 0.7792, 0.8781], ["O", 0.3455, 0.1846, 0.9606], ["Y", 0.9926, 0.8514, 0.6663], ["O", 0.9754, 0.5934, 0.7503], ["Y", 0.7885, 0.004, 0.6681], ["O", 0.9682, 0.4632, 0.6377], ["O", 0.098, 0.7464, 0.7977], ["O", 0.0705, 0.0141, 0.8543], ["Y", 0.779, 0.167, 0.8743], ["O", 0.8102, 0.6945, 0.7468], ["Si", 0.829, 0.3258, 0.6507], ["O", 0.3145, 0.6653, 0.643], ["Si", 0.5285, 0.8304, 0.9499], ["O", 0.9899, 0.5282, 0.9598], ["Si", 0.8639, 0.5115, 0.846], ["N", 0.5179, 0.9705, 0.9589], ["O", 0.8437, 0.6694, 0.6411], ["Y", 0.4214, 0.3237, 0.8007], ["N", 0.677, 0.3279, 0.6431], ["Y", 0.4804, 0.0046, 0.83], ["O", 0.6662, 0.8407, 0.6375], ["O", 0.4731, 0.4614, 0.9586], ["Si", 0.3619, 0.2386, 0.8925], ["Si", 0.0077, 0.6782, 0.9493], ["O", 0.3788, 0.1856, 0.6401], ["O", 0.4669, 0.5127, 0.8225], ["Y", 0.7486, 0.9353, 0.8151], ["Y", 0.1329, 0.468, 0.6705], ["O", 0.7791, 0.0725, 0.7151], ["O", 0.2641, 0.5841, 0.7681], ["N", 0.5474, 0.5904, 0.7068], ["O", 0.1722, 0.0775, 0.7029], ["Y", 0.3279, 0.4987, 0.9298], ["O", 0.3032, 0.8362, 0.9013], ["O", 0.8843, 0.8429, 0.8067], ["O", 0.6549, 0.811, 0.9649], ["O", 0.9862, 0.0179, 0.6424], ["O", 0.0171, 0.6618, 0.8516], ["Y", 0.772, 0.4324, 0.9183], ["Y", 0.7776, 0.7739, 0.9298], ["Y", 0.6735, 0.5275, 0.6706], ["O", 0.8863, 0.3294, 0.6827], ["O", 0.8107, 0.8385, 0.6884], ["O", 0.4944, 0.1728, 0.8049], ["Y", 0.2847, 0.2657, 0.6755], ["Si", 0.5151, 0.216, 0.661], ["O", 0.7194, 0.1311, 0.8265], ["O", 0.8623, 0.6756, 0.9615], ["O", 0.2499, 0.6685, 0.8364]]}, "definitions": "The barrier for holes is the channel's valence edge less the insulator's, and that for electrons is the insulator's conduction edge less the channel's. By our own rule, the glass's valence edge passes over one filled level for every 20 anions, which in oxides usually puts it 0.2 to 0.7 eV under the highest, and with nitrogen can put it further. Its conduction edge passes over up to as many empty levels that are spread over fewer than ten atoms.", "run_times": ["r²SCAN and HSE06 on the channel's crystal (4 atoms): 11 s on 16 vCPUs (Intel Xeon).", "melt, quench and vibrations of the glass with PET-MAD, 6 runs (103 atoms): 1,673 to 2,345 s each on 4 vCPUs (AMD EPYC).", "r²SCAN relaxation of the glass in the DFT code, 6 runs (103 atoms): 147 to 451 s each on 16 vCPUs (AMD EPYC, Intel Xeon).", "levels of the glass in the DFT code, once with HSE06 and twice with dielectric-dependent PBE0, 6 runs (103 atoms): 207 to 325 s each on 16 vCPUs (AMD EPYC, Intel Xeon).", "melt and quench of the insulator on the channel with PET-MAD, 10 runs (287 atoms): 1,504 to 4,053 s each on 16 vCPUs (AMD EPYC).", "r²SCAN relaxation of the stack in the DFT code, 10 runs (377 atoms): 368 to 850 s each on 16 vCPUs (AMD EPYC, Intel Xeon)."]}